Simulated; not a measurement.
{"formula": "RbZn4(BO3)3", "space_group": "P2/c", "property": "point defect", "of": {"defect": "interstitial Rb"}, "method": {"name": "HSE06 supercell at one k-point, with the atoms held where r²SCAN left them after a search in PBEsol, and corrected for its size", "program": "VASP 6.6.1, with our DFT code for the band gap and the permittivities, and pydefect 0.10.1 for the correction"}, "notes": ["Charges from +1 to −1 were calculated, in a supercell of 68 atoms whose images lie 8.5 Å apart. There, at one mean-value k-point, away from Γ, VASP relaxed six defect structures with PBEsol, and then, with r²SCAN, the best at each charge that the defect held. A relaxation stops, often at its first step in the second functional, once it is predicted to gain under 4 meV more in the first or 8 meV in the second, and that gain is counted. One that runs out of steps may have up to 50 meV left. The size correction (after Kumagai and Oba) uses a static permittivity of 6.7 to 8.2 by axis.", "Only its likeliest places were calculated, so a lower one may have been missed. Only the nearest neighbours are listed, so longer bonds may be left out.", "The remaining notes are on the crystal's structure and ground state.", "The gap in r²SCAN is typically 20 to 30% too narrow, by our tests."], "caution": "Some of these results are doubtful; see the notes after them.", "values": {"host_band_gap_eV": 4.76, "stable_charges": [1, 0], "further_charges_may_be_stable": true, "transition_levels": [{"charges": "+1/0", "above_valence_band_eV": null, "below_conduction_band_eV": null}]}, "structure": {"cell": {"a": 6.854, "b": 5, "c": 12.696, "beta": 92.46}, "sites": [["Rb", "2e", 0, 0.2289, 0.25], ["Zn", "4g", 0.209, 0.3348, 0.5609], ["Zn", "4g", 0.487, 0.1494, 0.1246], ["B", "2f", 0.5, 0.6538, 0.25], ["B", "4g", 0.1897, 0.1531, 0.9535], ["O", "2f", 0.5, 0.3773, 0.25], ["O", "4g", 0.0436, 0.2525, 0.8914], ["O", "4g", 0.2628, 0.1057, 0.4381], ["O", "4g", 0.2737, 0.2956, 0.0378], ["O", "4g", 0.4065, 0.2087, 0.669]], "relaxed_in": "r²SCAN", "starting_structure": "a measured one from the Crystallography Open Database"}, "ground_state": {"method": "r²SCAN", "program": "our DFT code", "energy_above_hull_meV_per_atom": 4, "magnetic_order": "none"}, "notes_on_the_results": {"notes": ["VASP then ran HSE06 on two of the defect's structures and on the perfect cell, with the atoms held. Those are the states that were stable in r²SCAN or might become so, and the hybrid hasn't tested any other charge. The valence-band top is the perfect cell's highest level, moved by r²SCAN's step from its k-point to the true top, and the gap of 4.8 eV is HSE06's by our DFT code.", "As the Fermi level rises through the gap, the defect's charge goes from +1 to 0. (+1/0) isn't settled: at a charge of 0, the study in r²SCAN, with self-interaction taken out, traps its electron, and the hybrid binds it less than that study does, and by under 0.6 eV if at all, on a structure from that study. It isn't known whether the defect can turn negative.", "Counting from the valence-band top, the study from r²SCAN's energies, in the same gap, has (+1/0) at 4.34 eV. That study's energy at a charge of 0 isn't plain r²SCAN's, whose self-interaction tends to spread a carrier. The trapped electron's energy is taken from its orbital, as calculated in the same structure without that carrier. Not all of that study's levels are settled.", "At a charge of +1, it has 5 O at 2.58 to 3.03 Å, 2 B at 2.77 to 2.94 Å, 1 Rb at 2.97 Å and 1 Zn at 3.11 Å, and one Rb atom has moved 1.1 Å away from it.", "With self-interaction taken out, the study in r²SCAN traps an electron 0.43 eV from the conduction-band bottom, at a charge of 0. Methods can differ by half an eV or more on such a carrier, even on one structure.", "These further numbers aren't settled. A state at a charge of 0 isn't counted, since a carrier is bound less than in r²SCAN with its self-interaction taken out. If it is counted, then by HSE06's own states, at +1 and 0, (+1/0) lies 0.19 eV inside the conduction band.", "No starting structure put a second electron into the first one's distortion, so a state with two may lie lower than any here, which would deepen its level or add one.", "HSE06 often makes so wide a gap too narrow, by a few tenths of an eV or, in the widest, by over 2 eV, so levels may lie further from one edge or both than is given, and one just inside the true gap may be missed."], "on_the_method": {"known_error": "This sort of defect wasn't checked systematically, but donors' levels deeper than 0.1 eV were 0.3 eV from measured ones on average, and anion vacancies' 0.5 eV."}}, "run_times": {"this_property": ["Our DFT code, r²SCAN single point (34 atoms, 24 k-points): 45 s on 4 vCPUs (Intel Xeon).", "Our DFT code, HSE06 single point with band energies (34 atoms, 18 k-points, bands at 1 k-point): 2.6 min on 16 vCPUs (Intel Xeon).", "Our DFT code, r²SCAN single point with band energies (34 atoms, 50 k-points, bands at 4 k-points): 18 s on 16 vCPUs (Intel Xeon).", "Our DFT code, r²SCAN DFPT Γ-point phonons, permittivity and Born charges with their ground state (34 atoms, 24 k-points, further k-points of its own for the field's response): 3.3 min on 16 vCPUs (Intel Xeon).", "pydefect, finite-size charge corrections, 15 runs: 2 to 6 s each on 4 vCPUs (AMD EPYC), summing to 41 s.", "Its runs, timed or not, include those on the perfect crystal, and the semilocal search for the defect's structures."]}}